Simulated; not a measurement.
{"material": "amorphous As₂₉Se₅₃Te₁₈", "nominal_atomic_percent": {"As": 29.0, "Se": 53.0, "Te": 18.0}, "how_its_cells_were_made": "A learned potential (a NEP) cooled 6 melts of about 100 atoms (starting temperature 1200 K) at 0.7 K/ps, under 0.3 GPa, and another, PET-MAD, annealed them. VASP, in r²SCAN+rVV10 without spin, then relaxed each glass's atoms and volume at 0 K. The melts were cooled under a load, which was chosen to bring six trial glasses near their measured densities. So fast a quench leaves more disorder than a real glass has, and the composition may really crystallise or unmix.", "cell": "Number 1 of 6. One cell's values scatter about the glass's.", "atoms_in_the_cell": {"As": 28, "Se": 52, "Te": 18}, "structure": {"method": "A learned potential's quench, last relaxed in r²SCAN+rVV10 by our DFT code.", "cubic_cell_side_angstrom": 14.505, "positions_angstrom": {"As": [[6.37, 12.2, 5.35], [12.53, 3.66, 1.6], [3.88, 9.0, 1.62], [4.89, 4.7, 11.03], [3.39, 2.25, 8.94], [12.29, 11.51, 8.12], [0.94, 10.15, 13.28], [1.42, 4.53, 12.59], [10.42, 8.59, 9.6], [6.2, 1.29, 6.34], [3.27, 0.79, 3.85], [2.94, 5.62, 7.79], [6.78, 7.6, 2.67], [4.22, 10.1, 11.63], [0.42, 12.99, 3.79], [7.13, 10.33, 8.66], [12.71, 8.52, 6.29], [13.41, 6.46, 3.44], [13.71, 4.1, 10.25], [9.73, 4.84, 13.98], [8.7, 5.97, 7.66], [10.67, 14.5, 9.82], [8.87, 14.32, 3.02], [11.09, 3.3, 8.26], [6.57, 9.8, 14.1], [1.67, 4.91, 1.9], [0.29, 8.65, 1.73], [7.39, 2.93, 2.59]], "Se": [[0.06, 0.42, 2.36], [13.89, 13.85, 9.78], [8.13, 1.14, 1.16], [11.23, 14.38, 2.64], [13.89, 5.72, 12.05], [8.26, 4.91, 1.5], [8.04, 10.56, 12.35], [0.03, 10.91, 0.93], [4.05, 0.57, 7.34], [4.85, 6.73, 1.51], [12.25, 6.03, 1.35], [4.36, 11.82, 6.67], [10.97, 6.64, 8.29], [4.5, 2.67, 12.27], [11.52, 3.19, 10.62], [1.14, 12.95, 11.06], [1.52, 7.94, 14.27], [8.9, 2.65, 4.55], [0.59, 2.54, 11.47], [11.11, 0.95, 7.65], [5.13, 8.22, 12.86], [2.68, 5.69, 10.78], [2.17, 8.86, 3.26], [5.52, 9.53, 3.36], [2.27, 8.99, 10.71], [3.06, 11.36, 13.38], [7.54, 13.84, 6.7], [7.61, 10.37, 6.29], [5.25, 3.75, 8.79], [14.36, 0.18, 5.55], [12.09, 8.91, 13.32], [8.09, 8.29, 0.68], [5.39, 11.98, 8.78], [8.35, 3.78, 12.34], [1.75, 3.57, 7.65], [8.72, 3.68, 8.47], [11.71, 8.03, 4.12], [2.85, 12.91, 3.67], [5.76, 8.33, 8.74], [0.34, 3.33, 0.72], [12.61, 14.46, 13.56], [3.51, 1.19, 1.46], [8.37, 0.66, 9.87], [0.01, 10.06, 5.57], [5.88, 4.8, 5.11], [10.19, 12.27, 8.99], [8.13, 12.29, 1.92], [0.81, 6.79, 7.52], [11.21, 2.96, 14.2], [10.97, 10.15, 6.55], [5.66, 0.61, 4.08], [11.24, 12.7, 14.26]], "Te": [[6.15, 3.78, 13.96], [1.53, 4.05, 4.39], [9.98, 4.93, 4.8], [12.96, 9.4, 9.62], [7.41, 6.76, 9.88], [7.99, 0.38, 12.36], [9.93, 10.63, 2.71], [1.58, 10.98, 9.24], [10.16, 7.73, 12.09], [3.71, 5.91, 5.09], [6.5, 12.61, 12.08], [11.97, 11.21, 12.27], [12.79, 4.39, 4.98], [11.33, 12.43, 4.32], [1.96, 9.0, 6.88], [4.1, 3.63, 1.76], [1.07, 14.25, 7.73], [0.44, 14.12, 14.48]]}}, "density": {"method": "The volume that VASP's r²SCAN+rVV10 gave after the learned potential's quench.", "known_error": "It was about 4% under the measured density in 32 chalcogenide glasses and films.", "g_per_cm3": 4.63}, "thermal_conductivity": {"method": "Calculated by the harmonic theory of Allen and Feldman, in r²SCAN+rVV10 without spin, by our plane-wave PAW DFT code. That relaxed the cell's atoms again at its volume, to 0.003 eV/Å, and found its force constants by perturbation theory, at 300 eV and Γ. They were interpolated to 4×4×4 wavevectors, with the long-ranged forces of the Born charges. A mode's diffusivity sums its couplings to the others by the heat flux, and we gave that sum's delta function a Gaussian's standard deviation of 0.34 meV, which is four spacings of the lower half of the modes. The modes have Bose–Einstein statistics, and the structure is frozen at every temperature. Anharmonicity, the long free paths of sound waves, any electrons' heat and a film's interfaces are left out.", "known_error": "It usually reads low, and it failed its check on changes. For about 35 chalcogenide glasses and films at room temperature, it gave a median of about 0.75 of the measured value, and 0.6 to 1.15 for eight in ten. Most bulk selenides read about 0.7, as did Ge₂Sb₂Te₅, the best-measured film, while one laboratory's films and two Te-rich glasses mostly read high. It followed the changes among bulk Ge–Ga–Se glasses, but among like tellurides it did worse than assuming none. Other temperatures are unchecked, and many such glasses soften or crystallise below 600 K.", "at_300_k_w_per_m_k": 0.134, "along_x_y_and_z_at_300_k_w_per_m_k": [0.125, 0.143, 0.133], "by_temperature_w_per_m_k": {"100 K": 0.123, "150 K": 0.129, "200 K": 0.132, "250 K": 0.133, "300 K": 0.134, "400 K": 0.134, "500 K": 0.135, "600 K": 0.135}}, "dielectric_response": {"method": "Perturbation theory in r²SCAN+rVV10 by our DFT code, on one shifted k-point, with the ions' part from the harmonic modes at Γ. One soft mode can dominate that part in a cell.", "known_error": "These weren't checked against measurements, and defect levels in a quenched cell's gap can inflate them. In 99 chalcogenide cells the electronic constant was a median 6% above that of a method in VASP, and the static one 9%. In this cell, the program warned that the k-points may be too few for this response.", "electronic_dielectric_constant": 9.86, "static_dielectric_constant": 14.5, "mean_born_charges_e": {"As": 1.8, "Se": -1.14, "Te": 0.47}}, "run_times": ["r²SCAN+rVV10 relaxation, perturbation theory with a field and Allen–Feldman sums in our DFT code (98 atoms): 1,013 s on 16 vCPUs (AMD EPYC)."]}